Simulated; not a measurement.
{"formula": "BaGa2Se4", "space_group": "Cccm", "property": "point defect", "of": {"defect": "N on Se's site", "site": ["Se", "8l", 0.2405, 0.9131, 0]}, "method": {"name": "HSE06 supercell at one k-point, with the atoms held where r²SCAN+rVV10 left them after a search in PBEsol, and corrected for its size", "program": "VASP 6.6.1, with our DFT code for the band gap and the permittivities, and pydefect 0.10.1 for the correction"}, "notes": ["Charges from +1 to −1 were calculated, in a supercell of 56 atoms whose images lie 12.5 Å apart. There, at one mean-value k-point, away from Γ, VASP relaxed twelve defect structures with PBEsol, and then, with r²SCAN+rVV10, the best at each charge that the defect held. A relaxation stops, often at its first step in the second functional, once it is predicted to gain under 4 meV more in the first or 8 meV in the second, and that gain is counted. One that runs out of steps may have up to 50 meV left. The size correction (after Kumagai and Oba) uses a static permittivity of 8.0 to 10.9 by axis. Of two sites it is on the one that is lowest at a charge of −1, by 0.19 eV in PBEsol. Its other charges were started only there, and on another site its levels may differ.", "Each charge's spin was chosen at a k-point that splits degenerate levels, and in PBEsol unless another came close there, so a higher one may be the true one. Only the nearest neighbours are listed, so longer bonds may be left out.", "The remaining notes are on the crystal's structure and ground state.", "The gap in r²SCAN+rVV10 is typically 20 to 30% too narrow, by our tests."], "caution": "Some of these results are doubtful; see the notes after them.", "values": {"host_band_gap_eV": 2.81, "stable_charges": [1, 0, -1], "transition_levels": [{"charges": "+1/0", "above_valence_band_eV": 0.05, "below_conduction_band_eV": 2.76}, {"charges": "0/-1", "above_valence_band_eV": 0.98, "below_conduction_band_eV": 1.83}]}, "structure": {"cell": {"a": 6.269, "b": 11.285, "c": 11.334}, "sites": [["Ba", "4a", 0, 0, 0.25], ["Ga", "8l", 0.0007, 0.2573, 0], ["Se", "8k", 0.25, 0.25, 0.163], ["Se", "8l", 0.2405, 0.9131, 0]], "relaxed_in": "r²SCAN+rVV10", "starting_structure": "a calculated one from the Materials Project"}, "ground_state": {"method": "r²SCAN+rVV10", "program": "our DFT code", "energy_above_hull_meV_per_atom": 0, "magnetic_order": "none"}, "notes_on_the_results": {"notes": ["VASP then ran HSE06 on three of the defect's structures and on the perfect cell, with the atoms held. Those are the states that were stable in r²SCAN or might become so, and the hybrid hasn't tested any other charge. The valence-band top is the perfect cell's highest level, moved by r²SCAN's step from its k-point to the true top, and the gap of 2.8 eV is HSE06's by our DFT code.", "As the Fermi level rises through the gap, the defect's charge goes from +1 to 0, then −1. (+1/0) lies 0.05 eV above the valence-band top and 2.76 eV below the conduction-band bottom. (0/−1) lies 0.98 eV above the valence-band top and 1.83 eV below the conduction-band bottom.", "Counting from the valence-band top, the study from r²SCAN+rVV10's energies, in the same gap, has (+1/0) at 0.10 eV; (0/−1) at 0.89 eV.", "At a charge of −1, it has 2 Ga at 1.89 to 1.92 Å and 2 Ba at 2.82 Å, where Se had 2 Ga at 2.40 to 2.45 Å and 2 Ba at 3.36 Å, and lies 0.5 Å off the site. At a charge of 0, with one unpaired electron and 83% of the atoms' spin on one N, it has 2 Ga at 1.94 Å and 1 Ba at 2.90 Å, where Se had 2 Ga at 2.40 to 2.45 Å and 2 Ba at 3.36 Å (of which 1 Ba is now 3.82 Å away), and lies 0.7 Å off the site. At a charge of +1, with two unpaired electrons and 68% of the atoms' spin on one N, it has 2 Ga at 1.92 to 1.95 Å and 1 Ba at 3.31 Å, where Se had 2 Ga at 2.40 to 2.45 Å and 2 Ba at 3.36 Å (of which 1 Ba is now 3.70 Å away), and lies 0.8 Å off the site.", "The level (+1/0) lies so near the valence-band top that the charge +1 may not be stable. HSE06 often makes so wide a gap too narrow, by a few tenths of an eV or, in the widest, by over 2 eV, so levels may lie further from one edge or both than is given, and one just inside the true gap may be missed."], "on_the_method": {"known_error": "Only two deep acceptors' levels were checked, which were 0.06 and 0.13 eV deeper than measured."}}, "run_times": {"this_property": ["Our DFT code, r²SCAN single point, 2 runs (14 atoms): 8 s (24 k-points) and 24 s (108 k-points) on 4 vCPUs.", "Our DFT code, r²SCAN single point with band energies, 3 runs (14 atoms, 24 k-points): from 9 s (bands at 6 k-points) to 20 s (bands at 50 k-points) on 4 vCPUs, summing to 45 s.", "Our DFT code, HSE06 single point with band energies (14 atoms, 24 k-points, bands at 2 k-points): 2.6 min on 16 vCPUs (Intel Xeon).", "Our DFT code, r²SCAN single point with band energies (14 atoms, 75 k-points, bands at 4 k-points): 24 s on 4 vCPUs (Intel Xeon).", "Our DFT code, r²SCAN DFPT Γ-point phonons, permittivity and Born charges with their ground state (14 atoms, 48 k-points, further k-points of its own for the field's response): 2.1 min on 16 vCPUs (Intel Xeon).", "pydefect, finite-size charge corrections, 13 runs: 2 to 3 s each on 4 vCPUs, summing to 33 s.", "Its runs, timed or not, include those on the perfect crystal, and the semilocal search for the defect's structures."]}}